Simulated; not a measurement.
{"material": "amorphous SiO₂/largely crystalline HfO₂ with an oxide layer of 75% Zr and 25% Nb", "family": "dipole layers between amorphous silica and largely crystalline hafnia", "design": {"dopant": "Nb", "codopant": "Zr", "share": 75}, "added_cations_1e14_per_cm2": {"Nb": 1.81, "Zr": 5.44}, "method": "Learned potentials made this structure. NEP89 quenched the two films, and PET-MAD relaxed them, and then, with every mass set to 25 u, melted the middle of the stack at 5000 K, held it at 3200 K for 4.5 ps, cooled it to 1400 K in 9 ps and then to 100 K, and relaxed it. r²SCAN at 500 eV (PAW, Γ point, dipole correction) then relaxed it for up to 12 steps, towards 0.12 eV/Å. Atoms tagged 0 stayed where the potentials put them, and those tagged 2 moved as one body. The undoped stacks' and crystalline oxides' values were calculated beforehand in the DFT code, with the same PAW files. A threshold shift is the vacuum step of a blank, which is the same stack with a layer of HfO₂, less this stack's.", "check_against_measurements": "This method missed its check: for six elements, differences between mean shifts were 0.32 V off, where 0.25 was allowed and predicting no change gives 0.44. That supports a large change's direction, and not its size. The other quantities are unchecked. No measured shift was compared for Nb. No measured shift was compared for Zr.", "limits": "There is no silicon channel, gate metal or fixed charge, and the layer was put at the interface by hand. The potentials have no explicit long-range electrostatics. PET-MAD's energies favour large dipoles more than r²SCAN's do, so it probably exaggerates differences between layers. The slab's free faces can set its gap. The melt's height is fixed by an assumed volume for each oxide, which the added thickness mostly repeats.", "note": "This is one small glass. Its step scatters from glass to glass by 0.6 to 1.2 V, depending on the layer, so only the mean of many is a prediction. A state's shares are as the DFT code divides it among the atoms, and another division would give other shares.", "zero_of_the_shifts": "The blank only adds HfO₂ to HfO₂, which should shift nothing, yet its vacuum step lies 0.26 ± 0.05 V from that of the stack with no layer, for an unknown cause. So the zero of these shifts is unsure by about that much, and those from the blank were mostly more negative than the measured ones. This layer's mean shift is negative from the blank and positive from the stack with no layer, so the calculation doesn't show which way it moves a threshold.", "threshold_shift_of_all_cells_V": {"mean": -0.087, "standard_error": 0.065, "cells": 128, "mean_from_the_stack_with_no_layer": 0.178}, "r2SCAN": {"vacuum_step_hafnia_less_silica_eV": -1.876, "slab_gap_eV": 3.225, "highest_filled_state_shares": {"O": 0.95, "Si": 0.01, "Hf": 0.02, "Zr": 0.02, "Nb": 0.0}, "lowest_empty_state_shares": {"O": 0.3, "Si": 0.0, "Hf": 0.04, "Zr": 0.02, "Nb": 0.63}, "threshold_shift_V": 0.173, "largest_force_left_eV_per_angstrom": 0.094, "dopants": {"Nb": {"effective_coordination_number": 5.19, "oxygen_bond_angstrom": 1.951, "share_of_its_oxygens_on_Si": 0.09, "share_of_its_oxygens_on_Hf": 0.64}, "Zr": {"effective_coordination_number": 5.12, "oxygen_bond_angstrom": 2.074, "share_of_its_oxygens_on_Si": 0.19, "share_of_its_oxygens_on_Hf": 0.65}}, "Si_O_Si_bridges": 43, "oxygens_on_one_Si": 10, "O_O_bonds": 0}, "structure_from_the_learned_potentials": {"cell_angstrom": [10.5, 10.5, 29.0], "elements": "O O O O O Si Si Si Si O Si Si O O O O O O O O Si Si O O Si Si O O O O Si O O Si Si O O Si O O Si Si Si Si O Si O O O O O O Si Si O O O Si O O O O O Si O O O O O Si O O Hf O Hf Hf Hf Hf O O O O O O O O O O O Hf O O O O O O O O O O O O O O Hf Hf Hf O O O O O Hf Hf Hf O O O O O Hf Hf Hf Hf Hf Hf O Hf O Hf Hf O O O O O Hf Hf O O Hf O O O O O O O O O O O O Zr O Nb O Zr Nb O O O Zr Zr Zr O O O Zr", "tags": "0110100111100100111001010110001111000011111110111000011100000000001110012211112111212112212221211212122112122121212112121221222211221111212221121111111111111111111111111", "positions_angstrom": [[1.5, 6.109, 8.506], [4.837, 2.131, 15.438], [0.81, 10.122, 11.302], [9.453, 1.032, 5.179], [5.127, 8.802, 13.874], [4.208, 8.184, 6.184], [9.647, 2.476, 5.974], [4.727, 7.821, 16.848], [1.946, 9.13, 10.662], [3.464, 9.689, 10.346], [7.419, 4.342, 9.461], [3.072, 6.487, 8.372], [7.533, 4.379, 7.875], [0.061, 6.957, 12.86], [8.498, 3.562, 5.56], [2.8, 2.696, 7.498], [2.114, 1.432, 9.732], [1.222, 3.681, 10.478], [8.057, 6.406, 12.046], [9.347, 2.106, 7.537], [7.524, 4.675, 6.289], [9.638, 6.292, 11.714], [7.769, 8.031, 7.618], [6.394, 3.15, 9.832], [6.704, 9.218, 7.647], [0.355, 7.191, 8.855], [2.719, 0.563, 14.773], [3.265, 4.152, 5.414], [8.193, 6.123, 5.904], [9.105, 8.671, 5.378], [2.342, 2.552, 10.907], [9.428, 3.249, 19.777], [9.29, 0.428, 9.65], [9.877, 0.444, 11.17], [9.963, 10.041, 5.69], [0.976, 9.902, 5.171], [5.645, 8.907, 6.462], [2.952, 1.328, 8.362], [6.857, 8.481, 11.194], [3.899, 2.988, 10.689], [6.766, 6.878, 11.164], [3.58, 6.764, 11.566], [10.158, 3.546, 10.943], [5.437, 2.497, 10.97], [9.947, 6.724, 10.153], [2.338, 2.895, 5.941], [8.926, 3.944, 9.961], [3.604, 6.452, 9.955], [6.853, 5.82, 9.921], [3.351, 7.867, 7.537], [0.69, 3.065, 5.809], [9.98, 10.101, 7.312], [4.397, 5.188, 6.052], [4.876, 10.277, 9.8], [5.816, 9.203, 9.033], [10.121, 1.242, 14.405], [5.934, 4.643, 5.849], [2.359, 10.478, 5.786], [3.961, 5.355, 7.62], [3.424, 9.337, 5.364], [2.252, 0.192, 7.418], [2.692, 1.472, 5.191], [4.458, 0.77, 8.626], [8.807, 7.499, 6.511], [10.143, 7.243, 7.374], [4.354, 6.725, 5.437], [1.178, 8.512, 9.349], [10.009, 2.044, 11.506], [5.565, 0.807, 10.899], [9.003, 0.622, 8.094], [7.481, 0.161, 7.664], [2.438, 7.942, 11.668], [4.062, 4.934, 23.4], [5.212, 3.183, 23.825], [8.049, 8.343, 19.742], [2.857, 4.777, 19.664], [4.617, 0.142, 14.918], [0.286, 10.262, 18.347], [10.462, 3.192, 23.829], [1.607, 10.165, 20.137], [1.201, 8.393, 18.23], [4.354, 1.566, 18.165], [2.77, 3.19, 23.776], [1.373, 4.889, 18.194], [5.532, 4.934, 22.011], [1.501, 1.41, 18.253], [2.046, 6.637, 20.163], [5.531, 8.436, 22.009], [10.458, 10.191, 23.824], [8.99, 1.435, 15.998], [8.017, 10.19, 23.775], [8.059, 8.439, 21.817], [5.533, 1.437, 22.006], [1.594, 3.151, 20.041], [2.767, 10.187, 23.772], [4.199, 7.734, 18.374], [4.212, 4.771, 18.268], [2.811, 1.442, 21.817], [4.828, 9.518, 16.673], [2.809, 8.441, 21.812], [6.926, 4.695, 17.967], [5.209, 10.186, 23.822], [5.207, 6.684, 23.824], [6.895, 3.284, 20.173], [5.446, 3.264, 18.638], [1.397, 10.192, 22.299], [5.642, 10.413, 18.457], [8.06, 4.938, 21.82], [10.458, 6.688, 23.825], [6.828, 10.248, 20.203], [8.015, 6.692, 23.775], [1.407, 4.06, 14.201], [6.651, 3.186, 22.299], [8.233, 1.483, 19.711], [1.401, 3.192, 22.301], [9.738, 9.826, 16.665], [6.97, 6.654, 20.182], [8.062, 1.442, 21.818], [9.332, 10.067, 19.689], [8.019, 3.19, 23.776], [4.907, 6.774, 14.203], [4.06, 8.435, 23.398], [9.31, 8.439, 23.403], [8.198, 4.992, 19.562], [6.647, 6.686, 22.3], [9.313, 4.938, 23.404], [2.766, 6.691, 23.768], [4.065, 1.436, 23.4], [6.176, 7.244, 16.239], [2.977, 1.408, 19.686], [6.648, 10.187, 22.299], [0.282, 8.441, 22.013], [4.128, 3.109, 20.168], [9.469, 1.524, 18.037], [6.832, 1.559, 18.294], [9.444, 4.728, 17.767], [9.314, 1.441, 23.404], [2.762, 8.452, 19.631], [0.283, 1.445, 22.013], [2.811, 4.936, 21.815], [1.396, 6.69, 22.296], [0.899, 6.524, 15.792], [4.092, 10.096, 19.716], [0.281, 4.94, 22.011], [3.733, 7.181, 15.743], [8.77, 10.362, 12.156], [5.28, 6.699, 11.899], [10.029, 4.72, 12.065], [7.834, 8.442, 14.2], [0.342, 2.796, 16.412], [7.79, 3.086, 15.602], [7.095, 8.927, 18.072], [6.108, 5.067, 14.706], [6.19, 2.873, 14.323], [9.409, 6.846, 19.389], [0.305, 3.208, 18.23], [5.92, 3.122, 12.361], [1.416, 1.998, 14.289], [0.416, 5.617, 14.265], [2.125, 2.028, 12.402], [9.228, 5.164, 14.769], [6.079, 0.792, 13.622], [7.981, 8.8, 16.13], [7.064, 9.629, 12.846], [7.678, 5.293, 16.136], [3.335, 6.089, 13.043], [8.841, 6.976, 16.719], [7.401, 0.233, 15.842], [0.16, 6.554, 17.681]]}, "structure_after_r2SCAN": {"cell_angstrom": [10.5, 10.5, 29.0], "elements": "O O O O O Si Si Si Si O Si Si O O O O O O O O Si Si O O Si Si O O O O Si O O Si Si O O Si O O Si Si Si Si O Si O O O O O O Si Si O O O Si O O O O O Si O O O O O Si O O Hf O Hf Hf Hf Hf O O O O O O O O O O O Hf O O O O O O O O O O O O O O Hf Hf Hf O O O O O Hf Hf Hf O O O O O Hf Hf Hf Hf Hf Hf O Hf O Hf Hf O O O O O Hf Hf O O Hf O O O O O O O O O O O O Zr O Nb O Zr Nb O O O Zr Zr Zr O O O Zr", "tags": "0110100111100100111001010110001111000011111110111000011100000000001110012211112111212112212221211212122112122121212112121221222211221111212221121111111111111111111111111", "positions_angstrom": [[1.5, 6.109, 8.506], [5.109, 1.906, 15.57], [0.839, 10.105, 11.309], [9.453, 1.032, 5.179], [5.303, 8.634, 13.894], [4.208, 8.184, 6.184], [9.647, 2.476, 5.974], [4.907, 7.561, 16.733], [1.98, 9.115, 10.677], [3.488, 9.69, 10.358], [7.473, 4.364, 9.458], [3.072, 6.487, 8.372], [7.533, 4.379, 7.875], [0.117, 6.92, 12.832], [8.498, 3.562, 5.56], [2.8, 2.696, 7.498], [2.111, 1.42, 9.724], [1.277, 3.696, 10.426], [8.101, 6.248, 12.01], [9.347, 2.106, 7.537], [7.524, 4.675, 6.289], [9.687, 6.247, 11.696], [7.769, 8.031, 7.618], [6.48, 3.171, 9.882], [6.704, 9.218, 7.647], [0.364, 7.197, 8.85], [2.865, 0.472, 14.684], [3.265, 4.152, 5.414], [8.193, 6.123, 5.904], [9.105, 8.671, 5.378], [2.399, 2.573, 10.846], [9.556, 2.892, 19.634], [9.298, 0.41, 9.654], [9.913, 0.434, 11.166], [9.963, 10.041, 5.69], [0.976, 9.902, 5.171], [5.645, 8.907, 6.462], [2.952, 1.328, 8.362], [7.035, 8.454, 11.258], [3.938, 3.024, 10.569], [6.861, 6.868, 11.143], [3.639, 6.752, 11.542], [10.223, 3.537, 10.897], [5.447, 2.505, 10.937], [9.962, 6.717, 10.146], [2.338, 2.895, 5.941], [8.99, 3.983, 9.941], [3.624, 6.449, 9.94], [6.907, 5.857, 9.866], [3.351, 7.867, 7.537], [0.69, 3.065, 5.809], [9.98, 10.101, 7.312], [4.397, 5.188, 6.052], [4.89, 10.287, 9.799], [5.838, 9.196, 9.057], [10.334, 1.062, 14.204], [5.934, 4.643, 5.849], [2.359, 10.478, 5.786], [3.961, 5.355, 7.62], [3.424, 9.337, 5.364], [2.252, 0.192, 7.418], [2.692, 1.472, 5.191], [4.458, 0.77, 8.626], [8.807, 7.499, 6.511], [10.143, 7.243, 7.374], [4.354, 6.725, 5.437], [1.206, 8.498, 9.367], [10.062, 2.041, 11.466], [5.573, 0.843, 10.855], [9.003, 0.622, 8.094], [7.481, 0.161, 7.664], [2.505, 7.932, 11.688], [4.193, 4.588, 23.229], [5.343, 2.837, 23.654], [8.198, 7.994, 19.57], [3.016, 4.447, 19.473], [4.719, -0.015, 14.872], [0.421, 9.949, 18.182], [10.593, 2.847, 23.658], [1.72, 9.843, 19.978], [1.344, 8.096, 18.085], [4.467, 1.175, 18.043], [2.901, 2.845, 23.605], [1.55, 4.528, 18.005], [5.664, 4.588, 21.84], [1.631, 1.09, 18.095], [2.17, 6.298, 19.964], [5.663, 8.09, 21.838], [10.59, 9.846, 23.653], [9.195, 1.144, 15.77], [8.148, 9.844, 23.604], [8.19, 8.094, 21.646], [5.664, 1.091, 21.835], [1.714, 2.829, 19.869], [2.899, 9.842, 23.601], [4.408, 7.492, 18.274], [4.368, 4.447, 18.077], [2.943, 1.097, 21.646], [4.987, 9.254, 16.567], [2.941, 8.095, 21.641], [7.084, 4.337, 17.803], [5.34, 9.84, 23.651], [5.338, 6.338, 23.653], [7.006, 2.914, 19.976], [5.572, 2.903, 18.401], [1.529, 9.846, 22.128], [5.732, 10.044, 18.378], [8.192, 4.592, 21.648], [10.589, 6.343, 23.654], [6.965, 9.894, 20.058], [8.147, 6.347, 23.604], [1.588, 3.994, 14.151], [6.782, 2.841, 22.128], [8.343, 1.13, 19.522], [1.532, 2.847, 22.13], [9.897, 9.565, 16.481], [7.093, 6.32, 20.0], [8.193, 1.096, 21.647], [9.462, 9.735, 19.51], [8.15, 2.844, 23.605], [5.098, 6.587, 14.105], [4.191, 8.089, 23.226], [9.442, 8.093, 23.232], [8.321, 4.65, 19.41], [6.778, 6.34, 22.129], [9.445, 4.593, 23.232], [2.897, 6.345, 23.597], [4.196, 1.09, 23.229], [6.349, 6.986, 16.141], [3.095, 1.078, 19.535], [6.78, 9.842, 22.128], [0.413, 8.095, 21.842], [4.259, 2.782, 19.96], [9.595, 1.221, 17.863], [6.961, 1.149, 18.08], [9.609, 4.417, 17.674], [9.445, 1.096, 23.233], [2.888, 8.139, 19.487], [0.415, 1.099, 21.842], [2.942, 4.59, 21.644], [1.527, 6.344, 22.125], [1.033, 6.384, 15.724], [4.2, 9.774, 19.661], [0.413, 4.594, 21.84], [3.902, 6.926, 15.645], [8.824, 10.367, 12.19], [5.349, 6.702, 11.836], [10.134, 4.686, 12.053], [7.941, 7.993, 14.094], [0.487, 2.504, 16.261], [7.99, 2.811, 15.438], [7.286, 8.68, 17.9], [6.272, 4.843, 14.636], [6.309, 2.656, 14.258], [9.566, 6.501, 19.308], [0.426, 2.878, 18.111], [5.838, 3.089, 12.375], [1.572, 1.928, 14.226], [0.57, 5.524, 14.159], [2.239, 2.034, 12.34], [9.414, 4.977, 14.688], [6.024, 0.672, 13.499], [8.169, 8.474, 15.977], [7.237, 9.505, 12.996], [7.849, 5.019, 16.001], [3.433, 5.998, 12.982], [8.997, 6.698, 16.688], [7.703, -0.122, 15.255], [0.342, 6.222, 17.605]]}, "run_times": ["melt and quench of 2 cells with the learned potential PET-MAD, 64 runs (169 atoms): 2,537 to 5,374 s each on 4 vCPUs (AMD EPYC, Intel Xeon).", "r²SCAN relaxation, 128 runs (169 atoms): 93 to 1,081 s each on 16 vCPUs (AMD EPYC, Intel Xeon).", "HSE06 single point, 4 runs (169 atoms): 486 to 819 s each on 16 vCPUs (AMD EPYC, Intel Xeon)."]}